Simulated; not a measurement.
{"subject": "A step of wet etching: the Ge–H bond of GeH₂(GeH₃)–H, attacked in water by HO₂⁻, as an oxidant, with 3 further water molecules", "context": "The cluster is a free molecule that stands for one site of germanium, with no lattice to hold it. The etchant is met in the SC-1 clean. Clusters and etchants are crossed systematically, so this needn't be a workable etch, and one step's rate isn't a film's etch rate.", "cluster_smiles": "[GeH3][GeH2:1][H:2]", "etchant_smiles": "[O-:3][OH:4]", "numbered_atoms": "1 is the centre, 2 leaves it, and 3 or an atom like it attacks, and parts from 4. Protons on N, O, S and halogens are free to move, so the names are of the starting forms.", "total_charge": -1, "method": {"search": "A learned potential (OrbMol-v2), with a correction for the solvent that we fitted to DFT, searched at random for the complexes, intermediates and saddles, with protons passing directly or by way of the other molecules. It kept only paths on which the named etchant breaks the named bond, though a water may bind the centre too, and which leave the cluster's other bonds whole. So an attack by another of the molecules, on another bond or on a capping group may be faster. Most of that search ran on a quicker network that we taught to copy the potential, which then refined the lowest. A further search sought only a 1,2-shift, in which the oxidant's O binds one end of the bond, and the other end moves on to it as the oxidant splits. All structures are closed shells, so no path by way of radicals, or of the solid's own electrons and holes, was searched.", "structures_and_vibrations": "B3LYP-D4 in PySCF, in a C-PCM continuum of water with SMD's radii (but at least 2 Å for metals), then converged the lowest candidates, followed each saddle downhill to both its ends by relaxations in short steps, and gave the vibrations, by differences of its forces. Its basis is def2-SVP on H to F, and def2-TZVP on heavier atoms without the main groups' f functions, with diffuse functions on N, chalcogens and halogens. Every structure, vibration and energy here is from DFT or beyond. ", "energies": "Final energies are single points by PySCF, in the def2-TZVPD basis with density fitting, in SMD's continuum of water at 25 °C, with SMD18's radii for Br and I and at least 2 Å for each metal. Elements past Kr have def2's scalar-relativistic core potentials, and there is no other relativity, no spin–orbit coupling and no counterpoise correction. The second continuum is C-PCM, with 1.2 times the van der Waals radii (1.32 Å for H, and at least 2.4 Å for metals) and no surface tensions. The values in a vacuum are on the same structures. There most ions with two or more negative charges don't bind their last electrons, which only the basis holds in. CCSD(T) is a composite estimate of its basis limit in a vacuum, with ωB97M-V's solvation energy added: Hartree–Fock in quadruple zeta, MP2's correlation extrapolated from triple and quadruple zeta (both by PySCF), and Psi4's DLPNO-CCSD(T) less its local MP2 in triple zeta, with its normal cut-offs, but for a tight one on pairs and looser ones on triples. The bases are jun-cc-pV(n+d)Z for H, B to F and Al to Cl, cc-pwCVnZ for the d block, and aug-cc-pwCVnZ less its highest diffuse shell for the heavier p block, with core potentials from Cu on. The d block's outer cores and the heavier p block's d shells are correlated, and other cores are frozen. On 14 small reactions of ours, the local approximation was 0.014 eV (0.6% of their mean size) from canonical CCSD(T) on average, and at most 0.04 eV (3%), and bound every complex a little too weakly.", "charges_and_bond_orders": "Charges, Wiberg's bond orders (both in intrinsic atomic orbitals) and frontier levels are ωB97M-V's in SMD. Atoms are numbered by their lines in that point's own structure, and angles are in degrees.", "free_energies": "A free energy adds to each method's energy the zero-point and thermal terms of a rigid rotor and harmonic oscillator, with Grimme's free-rotor entropy for soft modes, at 1 mol/L. Each state is the lowest arrangement that was found for it, with no symmetry number or entropy of conformers, so values are for one bond. Changes of conformer and of hydrogen bonds, the moves of protons away from an intermediate's centre or within the reactants' and products' complexes, and a metal's uptake of water are all taken to be fast.", "barriers_and_rates": "The barrier is the largest rise in free energy along the path, from the separate reactants, their complex, or any intermediate that is reached before that rise's top. B3LYP-D4, with estimated thermal terms, judges which minima off the path are so reached. But where such a minimum seemed deep enough to raise the barrier, and its way in lay within about 30 kJ/mol of that top, ωB97M-V at 25 °C settles it for all methods. Every method's barrier is along the path that is lowest by ωB97M-V, which needn't be its own lowest. Rates are Eyring's, with no tunnelling or recrossing. The continuum is that of pure water at 25 °C at every temperature, which is a rough stand-in for a hot or concentrated bath, and its own entropy is counted in the energy. Bringing molecules together costs a gas's entropy here, so a barrier from the separate reactants probably grows too fast with temperature, by roughly 15 kJ/mol in 100 K, and these rates give no reliable activation energy."}, "known_errors": "These calculations missed their check against measurements, in every method. On 31 measured rates of molecules in water, ωB97M-V's barriers are 13 kJ/mol (17%) off on average, which is over a hundredfold in rate. It orders 49 of 53 clearly different pairs of molecules' rates rightly, but its differences are about as far off as the measured ones are large. Against 19 etch rates of Si, Ge and their compounds, each taken as one site's barrier, it's 27 kJ/mol (30%) off, and orders only 16 of 21 clear pairs rightly, so it doesn't predict selectivities. Its 22 activation energies are 30 kJ/mol (51%) too low on average. No molecule tested an oxidation, fluoride's attack on Si, or any bond of Si or Ge but Si–O, and nothing tested HfO₂, ZrO₂, a low-k film or any III–V compound but AlN. For bonds of Ge, ωB97M-V rightly makes SiGe slower than Si in TMAH, but with a barrier 40 kJ/mol (46%) too high. That of Ge in H₂O₂ is 57 (83%) too high, which wrongly makes it slower than Si there, though it really etches far faster. In our oxidations by peroxides, ωB97M-V is on average 14 kJ/mol (about 12% of the barrier) above CCSD(T) at 100 highest saddles whose O–O is over 1.7 Å, by up to 49, but on average level with it at 292 shorter ones. So a barrier with a long O–O is probably too high, and its choice between two mechanisms with unlike O–O lengths is unreliable. The products' complex is the lowest oxidised form that was found, which may lie further steps beyond the last saddle. In our own tests, three new searches in place of the one, with an earlier and less thorough way of following them up, moved 102 barriers by 4 kJ/mol (6%) on average, 13 of them by over 10, and by at most 26. Converging and vibrating the structures again in a triple-zeta basis on every atom moved 21 smaller cases' barriers by 1.2 kJ/mol (1.4%) on average, and by at most 4. The forces leave out the grid's response. Adding it, on a finer grid, moved 34 structures' free energies by 0.3 kJ/mol on average (0.4% of a typical barrier), and by at most 3.", "separate_reactants": {"about": "The zero of every level is the cluster alone at 1 mol/L, and the etchant together with its waters at 1 mol/L, each in the continuum. The etchant's waters are arranged as in a further search, for forms with fewer hydrogen bonds, whose softer vibrations lower the free energy. ", "cluster": {"centre": "Ge2", "centre's_charge": 0.27, "centre's_neighbours": [{"atoms": "Ge2–H6", "group": "H, which leaves", "length_ang": 1.543, "bond_order": 0.97, "charge": -0.09}, {"atoms": "Ge2–Ge1", "group": "GeH₃", "length_ang": 2.433, "bond_order": 1.0, "charge": 0.27, "angle_from_the_leaving_atom": 111}, {"atoms": "Ge2–H7", "group": "H", "length_ang": 1.543, "bond_order": 0.97, "charge": -0.09, "angle_from_the_leaving_atom": 108}, {"atoms": "Ge2–H8", "group": "H", "length_ang": 1.543, "bond_order": 0.97, "charge": -0.09, "angle_from_the_leaving_atom": 108}], "highest_filled_eV": -9.832, "lowest_empty_eV": 1.434}, "etchant_with_its_waters": {"molecules": "HO₂⁻ + 3 H₂O", "highest_filled_eV": -8.871, "imaginary_modes_counted_as_real_per_cm": ["54i"]}}, "mechanism": "oxidation in one step", "lowest_path_found": [{"point": "the reactants' complex", "molecules": "Ge₂H₆ + HO₂⁻ + 3 H₂O", "free_energy_at_25_C_kJ_per_mol": {"ωB97M-V": 32.1, "PBE0-D3(BJ)": 32.3, "r²SCAN-D4": 32.0, "LC-ωPBE-D3(BJ)": 32.3, "ωB97M-V in C-PCM": 42.3}, "energy_without_thermal_terms_by_ωB97M-V_kJ_per_mol": -22.4, "centre": "Ge2", "centre's_charge": 0.26, "centre's_neighbours": [{"atoms": "Ge2–H3", "group": "H, which leaves", "length_ang": 1.544, "bond_order": 0.97, "charge": -0.09}, {"atoms": "Ge2–Ge1", "group": "GeH₃", "length_ang": 2.432, "bond_order": 1.0, "charge": 0.26, "angle_from_the_leaving_atom": 110}, {"atoms": "Ge2–H12", "group": "H", "length_ang": 1.539, "bond_order": 0.97, "charge": -0.09, "angle_from_the_leaving_atom": 108}, {"atoms": "Ge2–H13", "group": "H", "length_ang": 1.543, "bond_order": 0.97, "charge": -0.09, "angle_from_the_leaving_atom": 108}]}, {"point": "saddle 1", "what": "Between the two ends of its descents, Ge2–O4 forms, H3–O4 forms, Ge2–H3 breaks and O4–O5 breaks.", "unstable_mode_per_cm": "766i", "that_mode_mostly_changes": ["H3–O4", "Ge2–H3", "O4–O5"], "free_energy_at_25_C_kJ_per_mol": {"ωB97M-V": 153.3, "PBE0-D3(BJ)": 126.6, "r²SCAN-D4": 94.8, "LC-ωPBE-D3(BJ)": 178.6, "ωB97M-V in C-PCM": 165.3}, "energy_without_thermal_terms_by_ωB97M-V_kJ_per_mol": 97.4, "centre": "Ge2", "centre's_charge": 0.28, "centre's_neighbours": [{"atoms": "Ge2–H3", "group": "H, which leaves", "length_ang": 1.663, "bond_order": 0.6, "charge": 0.08}, {"atoms": "Ge2–Ge1", "group": "GeH₃", "length_ang": 2.432, "bond_order": 0.99, "charge": 0.27, "angle_from_the_leaving_atom": 113}, {"atoms": "Ge2–O4", "group": "O(O)", "length_ang": 2.799, "bond_order": 0.19, "charge": -0.67, "hydrogen_bonds_accepted": 1, "angle_from_the_leaving_atom": 15}, {"atoms": "Ge2–H12", "group": "H", "length_ang": 1.546, "bond_order": 0.96, "charge": -0.08, "angle_from_the_leaving_atom": 106}, {"atoms": "Ge2–H13", "group": "H", "length_ang": 1.548, "bond_order": 0.95, "charge": -0.09, "angle_from_the_leaving_atom": 106}], "other_changing_bonds": [{"atoms": "H3–O4", "length_ang": 1.272, "bond_order": 0.35}, {"atoms": "O4–O5", "length_ang": 1.806, "bond_order": 0.6}]}, {"point": "the products' complex", "molecules": "Ge₂H₅O⁻ + 4 H₂O", "free_energy_at_25_C_kJ_per_mol": {"ωB97M-V": -319.6, "PBE0-D3(BJ)": -322.5, "r²SCAN-D4": -324.1, "LC-ωPBE-D3(BJ)": -320.5, "ωB97M-V in C-PCM": -320.9}, "energy_without_thermal_terms_by_ωB97M-V_kJ_per_mol": -387.4, "centre": "Ge2", "centre's_charge": 0.69, "centre's_neighbours": [{"atoms": "Ge2–H3", "group": "H(O), which leaves", "length_ang": 4.318, "bond_order": 0, "charge": 0.4}, {"atoms": "Ge2–Ge1", "group": "GeH₃", "length_ang": 2.445, "bond_order": 0.95, "charge": 0.21}, {"atoms": "Ge2–O5", "group": "O", "length_ang": 1.781, "bond_order": 0.87, "charge": -0.96, "hydrogen_bonds_accepted": 3}, {"atoms": "Ge2–H12", "group": "H", "length_ang": 1.554, "bond_order": 0.92, "charge": -0.13}, {"atoms": "Ge2–H13", "group": "H", "length_ang": 1.554, "bond_order": 0.92, "charge": -0.13}], "imaginary_modes_counted_as_real_per_cm": ["56i"]}], "barrier": {"at_25_C_kJ_per_mol": {"ωB97M-V": 153.3, "PBE0-D3(BJ)": 126.6, "r²SCAN-D4": 94.8, "LC-ωPBE-D3(BJ)": 178.6, "ωB97M-V in C-PCM": 165.3}, "range_over_the_methods_kJ_per_mol": 83.8, "that_range_as_percent_of_ωB97M-V's_barrier": 55, "by_ωB97M-V_it_runs": "from the separate reactants to saddle 1", "its_parts_by_ωB97M-V_kJ_per_mol": {"energy_in_a_vacuum": 99.6, "the_continuum": -2.2, "zero_point_energy": 1.4, "thermal_enthalpy": -2.4, "minus_T_times_entropy": 56.8}, "the_same_rise_by_the_structures'_B3LYP-D4_kJ_per_mol": 123.3}, "rates": [{"celsius": 25, "barrier_by_ωB97M-V_kJ_per_mol": 153.3, "log10_of_the_rate_per_second_with_1_mol_per_L_of_etchant": {"ωB97M-V": -14.1, "PBE0-D3(BJ)": -9.4, "r²SCAN-D4": -3.8, "LC-ωPBE-D3(BJ)": -18.5, "ωB97M-V in C-PCM": -16.2}, "log10_of_the_dilute_rate_constant_from_the_separate_reactants_by_ωB97M-V_L_per_mol_s": -14.1}, {"celsius": 80, "barrier_by_ωB97M-V_kJ_per_mol": 163.3, "log10_of_the_rate_per_second_with_1_mol_per_L_of_etchant": {"ωB97M-V": -11.3, "PBE0-D3(BJ)": -7.3, "r²SCAN-D4": -2.6, "LC-ωPBE-D3(BJ)": -15.0, "ωB97M-V in C-PCM": -13.1}}], "net_reaction": {"about": "That bond's reaction with the neutral reagent, between separate molecules in the continuum with no explicit water, each at 1 mol/L but for water, which is pure. The path's own products may differ from these, as by taking up water. Against eight measured equilibria, ωB97M-V's net reactions are 28 kJ/mol (109%) too favourable for the four in which HF replaces a borate's OH, and 6 (47%) off on average for the rest.", "smiles": "OO + [GeH3][GeH3] >> O + [OH][GeH2][GeH3]", "free_energy_at_25_C_kJ_per_mol": {"ωB97M-V": -353.4, "PBE0-D3(BJ)": -348.7, "r²SCAN-D4": -349.3, "LC-ωPBE-D3(BJ)": -354.0, "CCSD(T)": -363.0, "ωB97M-V in C-PCM": -345.1}, "energy_without_thermal_terms_by_ωB97M-V_kJ_per_mol": -370.2}, "starts_in_the_search": 10633, "series": ["Ge–H, with H or GeH₃ on the centre, in which what changes is the number of GeH₃ groups on the centre", "Ge(GeH₃)–H, with H or OH on the centre, in which what changes is the number of OH groups on the centre", "Ge(GeH₃)–H, with H or F on the centre, in which what changes is the number of F groups on the centre", "GeH₂(GeH₃)–H with each etchant"], "structures_ang": {"the separate cluster": ["Ge -0.333 -0.964 0.664", "Ge 0.333 0.964 -0.664", "H 0.904 -1.778 1.098", "H -1.261 -1.890 -0.148", "H -1.086 -0.516 1.933", "H -0.903 1.782 -1.091", "H 1.267 1.886 0.146", "H 1.079 0.516 -1.937"], "the reactants' complex": ["Ge 1.327 -1.695 1.142", "Ge 1.976 0.589 1.666", "H 2.226 0.726 3.183", "O -1.077 0.290 -1.031", "O -1.444 -1.004 -1.607", "O 1.321 0.764 -2.007", "O -2.110 0.232 1.382", "O -2.660 1.987 -2.272", "H 1.182 -1.908 -0.380", "H -0.015 -2.057 1.811", "H 2.397 -2.683 1.656", "H 0.884 1.596 1.263", "H 3.281 0.959 0.932", "H -0.759 -1.597 -1.252", "H 0.408 0.586 -1.618", "H 1.896 0.121 -1.568", "H -1.541 -0.362 1.893", "H -1.693 0.250 0.462", "H -3.530 1.881 -1.861", "H -2.068 1.326 -1.793"], "saddle 1": ["Ge -2.433 -0.020 0.700", "Ge -1.104 1.822 1.569", "H 0.488 1.743 1.095", "O 1.280 1.340 0.184", "O 2.737 1.003 -0.829", "O 1.075 -1.224 0.784", "O -0.017 -2.230 -1.492", "O 1.633 -0.372 -2.886", "H -2.253 -0.133 -0.826", "H -3.930 0.213 0.999", "H -2.008 -1.350 1.352", "H -1.627 3.190 1.072", "H -1.082 1.836 3.116", "H 3.194 0.429 -0.194", "H 0.437 -1.290 1.510", "H 0.338 -1.899 -0.625", "H -0.930 -1.904 -1.518", "H 1.131 -0.235 0.578", "H 2.039 0.109 -2.116", "H 1.033 -1.029 -2.472"], "the products' complex": ["Ge -2.156 0.711 -1.497", "Ge -0.065 -0.531 -1.742", "H 0.813 -2.392 2.054", "O 0.033 -2.059 1.586", "O 0.881 -0.416 -0.238", "O -1.172 0.137 2.843", "O 0.325 1.750 1.105", "O 3.477 -0.336 -0.486", "H -1.882 2.207 -1.217", "H -3.034 0.628 -2.767", "H -2.988 0.165 -0.316", "H 0.769 0.041 -2.922", "H -0.364 -2.023 -2.053", "H 2.466 -0.355 -0.408", "H -0.714 0.810 2.291", "H -0.802 -0.707 2.497", "H -0.230 2.295 0.527", "H 0.553 0.928 0.548", "H 3.693 0.591 -0.663", "H 0.398 -1.442 0.859"]}, "run_times": ["search by a learned potential (OrbMol-v2) plus a model of solvation, 3 runs (12 to 20 atoms): 128 to 877 s each on 16 vCPUs (AMD EPYC).", "convergence of saddles, with the descents to their ends, by B3LYP-D4 in C-PCM water, in PySCF, 2 runs (20 atoms): 700 to 921 s each on 8 vCPUs (AMD EPYC).", "relaxation of the lowest candidates by B3LYP-D4 in C-PCM water, in PySCF, 2 runs (20 atoms): 301 to 341 s each on 8 vCPUs (AMD EPYC).", "search by a learned potential (OrbMol-v2) plus a model of solvation (20 atoms): 232 s on 32 vCPUs (AMD EPYC).", "vibrations by B3LYP-D4 in C-PCM water, in PySCF, 3 runs (20 atoms): 414 to 441 s each on 16 vCPUs (AMD EPYC).", "def2-TZVPD single points in PySCF, in four functionals in SMD water, and in ωB97M-V also in C-PCM and a vacuum, 10 runs (3 to 20 atoms): 18 to 537 s each on 4 vCPUs (AMD EPYC, Intel Xeon).", "search by a learned potential (OrbMol-v2) plus a model of solvation, 4 runs (3 to 9 atoms): 10 to 60 s each on 4 vCPUs (AMD EPYC).", "relaxation of the lowest candidates by B3LYP-D4 in C-PCM water, in PySCF, 6 runs (3 to 12 atoms): 17 to 139 s each on 4 vCPUs (AMD EPYC).", "vibrations by B3LYP-D4 in C-PCM water, in PySCF, 6 runs (3 to 12 atoms): 7 to 170 s each on 4 vCPUs (AMD EPYC).", "search by a learned potential (OrbMol-v2) plus a model of solvation, with no result as it stopped with an error: 42 s on 16 vCPUs (Intel Xeon)."]}